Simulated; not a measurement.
{"formula": "BaRuGaP", "space_group": "P4/nmm", "property": "relaxed structure and formation energy", "method": {"name": "r²SCAN", "program": "dft", "known_error": "On layered and molecular crystals in our tests, it missed measured formation enthalpies by 0.09 eV per atom on average, and without dispersion forces made volumes 4% too large. Its competing phases and elements may have used any of our builds. Put on one zero, their energies agreed within 0.13 meV per atom in nine of ten, but about one magnetic run in fifty ended in another state."}, "notes": ["A learned potential took the relaxation's first steps, and DFT finished it. No distortion of lower symmetry was looked for, except any that an order of spins or orbitals brings, so the crystal may be unstable against one.", "The hull is built from a list of measured and predicted phases of these elements, in the same method. Most of those were relaxed by a learned potential and then loosely by DFT, which in a few left the potential's cell as it was.", "In our tests the cohesive energies of 22 transition metals missed by 0.4 eV per atom on average, and a compound carries its elements' errors in proportion.", "The states at the Fermi level are averaged over about 0.1 eV.", "Our list of phases has no other structure of this formula, so none was compared."], "caution": "Some of these results are doubtful; see the notes after them.", "structure": {"origin_choice": 2, "cell": {"a": 3.998, "c": 12.065}, "sites": [["Ba", "2c", 0.25, 0.25, 0.2438], ["Ru", "2a", 0.75, 0.25, 0], ["Ga", "2b", 0.75, 0.25, 0.5], ["P", "2c", 0.25, 0.25, 0.903]], "relaxed_in": "r²SCAN", "before_relaxation": {"source": "a calculated one from the Alexandria database", "space_group": "P4/nmm", "origin_choice": 2, "cell": {"a": 4.041, "c": 12.038}, "sites": [["Ba", "2c", 0.25, 0.25, 0.2439], ["Ru", "2a", 0.75, 0.25, 0], ["Ga", "2b", 0.75, 0.25, 0.5], ["P", "2c", 0.25, 0.25, 0.9022]]}}, "values": {"formation_energy_eV_per_atom": -0.77, "energy_above_hull_meV_per_atom": 123, "cohesive_energy_eV_per_atom": 4.41, "band_gap_eV": 0.0, "states_at_fermi_level_per_eV_per_atom": 0.31, "unenhanced_sommerfeld_coefficient_mJ_per_K2_per_mol_of_atoms": 0.73, "density_g_per_cm3": 5.84, "volume_Å3_per_atom": 24.1, "magnetic_order": "none", "dimensions_of_bonding": 2, "is_polar": false, "nearest_neighbours_Å": {"Ru–P": 2.32, "Ga–Ga": 2.83, "Ba–P": 3.34}, "neighbours": {"Ba": "4 P at 3.34 Å [BaP₄, all to one side, with angles of 74 and 116°; 1 more P at 4.11 Å]", "Ru": "4 P at 2.32 Å and 4 Ru at 2.83 Å [RuP₄ tetrahedron, angles 105 to 119°]", "Ga": "4 Ga at 2.83 Å [square]", "P": "4 Ru at 2.32 Å and 4 Ba at 3.34 Å [PRu₄Ba₄ square antiprism]"}, "shortest_distances_of_other_pairs_Å": {"Ba–Ru": 3.56, "Ba–Ga": 3.68, "Ba–Ba": 4.0}, "lowest_mixture_of_other_formulas": [{"formula": "BaRu2P2", "space_group": "I4/mmm", "share_of_atoms": 0.625, "formation_energy_eV_per_atom": -1.083, "structure_is_from": "the Materials Project"}, {"formula": "BaGa2", "space_group": "P6/mmm", "share_of_atoms": 0.375, "formation_energy_eV_per_atom": -0.577, "structure_is_from": "the Materials Project"}], "energy_above_that_mixture_meV_per_atom": 123}, "notes_on_the_results": {"notes": ["In a separate calculation of its elastic constants at 0 K, a strain lowered the structure's energy, so it came out mechanically unstable. These values are for it undistorted.", "Through its 4 P, Ba shares edges with 4 Ba and 4 Ru, and corners with 4 Ba (Ba–P–Ba 116°) and 8 Ru. Through its 4 P, Ru shares edges with 4 Ba and 4 Ru, and corners with 8 Ba and 4 Ru (Ru–P–Ru 119°). That count leaves out Ga.", "The strongest bonds, judged by their lengths, form layers, and the shortest contact between those is Ba–Ga at 3.68 Å.", "The formation energy is relative to bcc Ba, hcp Ru, α-Ga and black P (measured enthalpies usually start from red P or else from white P, which lies higher).", "No lower state came from starting with parallel or opposed spins."]}, "run_times": {"relaxation_and_ground_state": ["The learned potential PET-MAD, first guess at the structure, which DFT may not use (8 atoms): 13 s on 4 vCPUs (Intel Xeon).", "r²SCAN single point, 10 runs: from 6 s (8 atoms, 243 k-points, light settings) to 30 s (16 atoms, 98 k-points, spin-polarised, light settings) on 4 vCPUs, summing to 1.8 min.", "r²SCAN single point, 2 runs (16 atoms, spin-polarised, light settings): 11 s (100 k-points) and 19 s (128 k-points) on 16 vCPUs.", "r²SCAN relaxation (8 atoms, 196 k-points, 4 steps): 9 s on 4 vCPUs (Intel Xeon).", "r²SCAN relaxation (8 atoms, 432 k-points, 3 steps): 7 s on 16 vCPUs (AMD EPYC).", "r²SCAN single point with band energies (8 atoms, 256 k-points, bands at 126 k-points): 5 s on 16 vCPUs (AMD EPYC).", "Together these used 20 vCPU-minutes."]}}